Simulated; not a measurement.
{"formula": "CsNaS", "space_group": "P4/nmm", "property": "band gap under pressure", "method": {"name": "r²SCAN+rVV10, from cells of slightly less and more volume with the shape and atoms relaxed, at 0 K", "program": "dft", "known_error": "In our tests of r²SCAN on nine mostly stiff crystals without moments, the gap's dE/d ln V was on average 1.0 eV from the measured one and its dE/dP 7 meV per GPa, though a soft crystal's error per GPa can be many times that."}, "notes": ["The remaining notes are on the crystal's structure and ground state.", "The gap in r²SCAN+rVV10 is typically 20 to 30% too narrow, by our tests."], "caution": "The crystal's structure or ground state is in some doubt; see the notes after the results.", "values": {"gap_slope_with_pressure_meV_per_GPa": -52.1, "gap_slope_with_log_volume_eV": 1.29, "least_direct_gap_slope_with_log_volume_eV": 1.11, "hydrostatic_bulk_modulus_GPa": 24.7}, "structure": {"origin_choice": 2, "cell": {"a": 4.763, "c": 7.806}, "sites": [["Cs", "2c", 0.25, 0.25, 0.3523], ["Na", "2a", 0.75, 0.25, 0], ["S", "2c", 0.25, 0.25, 0.8078]], "relaxed_in": "r²SCAN+rVV10", "starting_structure": "a measured one from the Crystallography Open Database"}, "ground_state": {"method": "r²SCAN+rVV10", "program": "dft", "energy_above_hull_meV_per_atom": 0, "band_gap_eV": 2.97, "magnetic_order": "none"}, "notes_on_the_results": {"notes": ["With 2% less and more volume (steps of 0.02 in ln V), and the shape and atoms relaxed, the pressure changes by +0.52 and −0.47 GPa, which is a bulk modulus of 24.7 GPa. Each 1% of volume changes a by 0.34% and c by 0.33%.", "The r²SCAN+rVV10 gap changes by −27 meV when squeezed and by +25 meV when stretched, so dE/d ln V is 1.29 eV and dE/dP is −52.1 meV per GPa.", "The least direct gap changes by −23 meV when squeezed and by +21 meV when stretched, so its dE/d ln V is 1.11 eV and its dE/dP is −44.9 meV per GPa.", "The remaining notes are on the crystal's structure and ground state.", "Learned potentials relaxed some other structures of this formula and put them higher, and DFT didn't calculate them, so one may still be lower."]}, "run_times": {"this_property": ["r²SCAN+rVV10 relaxation in a fixed cell, 5 runs (6 atoms, 216 k-points): from 9 s (1 step) to 21 s (4 steps) on 4 vCPUs (AMD EPYC), summing to 70 s.", "r²SCAN+rVV10 single point with band energies, 3 runs (6 atoms, 75 k-points, bands at 36 k-points): 7 to 8 s each on 4 vCPUs (AMD EPYC), summing to 22 s.", "Together these used 6.1 vCPU-minutes."]}}